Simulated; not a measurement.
{"formula": "V3SnC", "space_group": "Cmcm", "property": "magnetic ground state among collinear orders", "method": {"name": "r²SCAN", "program": "dft", "known_error": "On metals of V to Ni other than oxides and halides in our tests, it told rightly whether a magnet has a net moment or is an antiferromagnet in 82 of 96, made strong magnets' net moments 14% too large on average, and gave moments to 13 of 22 that have no magnetic order. Its competing phases and elements may have used any of our builds. Put on one zero, their energies agreed within 0.13 meV per atom in nine of ten, but about one magnetic run in fifty ended in another state."}, "notes": ["The moments are spins alone, and a site's is that within a sphere whose radius is about 0.4 of its atom's shortest bond.", "A label such as V1 counts that element's sites, in the structure's order.", "The values with spin–orbit coupling rest on a further run, with no atom moved and the spins started along c. All the others leave it out.", "r²SCAN puts grey tin, the reference for Sn, about 0.1 eV per atom too far below white tin, the metal (against the real difference in Mehl et al., arXiv:2010.07168). So a metal's formation energy can be about 0.1 eV too high for each Sn atom, as our fit to measured intermetallics also finds, with a wide scatter. That changes its energy above the hull only where elemental Sn is a competing phase.", "Plain r²SCAN's moments in the antiferromagnetic metals that we tested were about right where the measured ones are large, but 1 to 2 μB too high where those are about 2 μB or less. Plain r²SCAN also gives moments, small or large, to many metals that have no magnetic order."], "caution": "Some of these results are doubtful; see the notes after them.", "values": {"magnetic_order": "antiferromagnetic", "kind_of_order_is_decided_in_this_method": true, "net_moment_μB_per_formula_unit": 0.0, "site_moments_μB": {"V1": [0.62, -0.62], "V2": [0.74, -0.74]}, "with_spin_orbit": {"sizes_of_spin_moments_μB": {"V": {"from": 0.61, "to": 0.73}}}, "without_it_on_the_same_k_points": {"sizes_of_spin_moments_μB": {"V": {"from": 0.62, "to": 0.73}}}, "list_of_orders": [{"order": "the ground state's order (spins opposed in all of the V2–V2 pairs at 2.61 Å and all at 3.50 Å)", "energy_meV_per_magnetic_atom": -9.4}, {"order": "spins opposed in all of the V2–V2 pairs at 2.61 Å and none at 3.50 Å (0.4 μB on V)", "energy_meV_per_magnetic_atom": -2.2}, {"order": "no moments", "energy_meV_per_magnetic_atom": 0}]}, "structure": {"cell": {"a": 3.073, "b": 11.118, "c": 8.035}, "sites": [["V", "4c", 0, 0.0227, 0.25], ["V", "8f", 0, 0.3862, 0.0472], ["Sn", "4c", 0, 0.7393, 0.25], ["C", "4a", 0, 0, 0]], "relaxed_in": "r²SCAN", "starting_structure": "a calculated one from the Alexandria database"}, "ground_state": {"method": "r²SCAN", "program": "dft", "energy_above_hull_meV_per_atom": 59}, "notes_on_the_results": {"notes": ["By their coarse meshes of k-points, the list's energies can be several meV off.", "Spins are opposed in all of the V2–V2 pairs at 2.64 Å and in all of the V1–V2 pairs at 2.71 Å. DFT often gives a metal weak moments that the real one lacks, so this one's may not be real.", "This is the lowest state found from 26 collinear starts. The list's distances and energies, per V, are from rougher runs with fewer k-points, on the structure relaxed from parallel spins. With the two compared states relaxed and with the full k-points, this state lies 13.2 meV per V below the state without moments."]}}